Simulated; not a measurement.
{"what": "The passage of one Ir atom through graphene with no defect, at 4% biaxial tension.", "series": ["Metals through graphene with no defect, at 4% biaxial tension (the metal changes)", "Ir through graphene with no defect, under biaxial tension (the strain changes)"], "method": "Plane-wave PAW DFT in our DFT code, with a smooth cutoff about 570 eV, Gaussian smearing of 0.05 eV, a dipole correction and a search for lower electronic states at each minimum and top. Structures, and every value that names no other method, are from r²SCAN+rVV10 on a shifted 2×2 k-mesh, at its own lattice constant. The values of HSE06+rVV10, rev-vdW-DF2, RPBE are single points at those structures, and not their own minima or saddles. HSE06's rVV10 has our DFT code's own fitted damping. RPBE has no dispersion. Each value under energies includes the change that r²SCAN+rVV10 gave on a shifted 4×4 k-mesh. The periodic cell is neutral, with one guest, and the sheet free-standing, with no substrate, metal film or field. Energies are static, with no zero-point or thermal terms, and with collinear spin and no spin–orbit coupling.", "search": "The learned potential PET-MAD-S 1.6 proposed the structures: it dropped the atom on up to ten spots of each face (or of one, where they're alike) and put it at 16 random places in the sheet, all within 2.3 Å of the cell's middle, and relaxed 8 ways through, of which 2 had their minima relaxed in DFT. The minima and tops given here were then relaxed in r²SCAN+rVV10, with every atom free and the cell fixed, the tops by a climbing elastic band. The atom was also dropped on any of the usual sites that those lacked in r²SCAN+rVV10 itself. The path is the lowest over all those hops, which may be joined through copies by symmetry. Hops that looked far lower than the highest weren't climbed. No path was tried on which the atom stays behind in place of one of the sheet's, so a lower route may exist.", "lab_check": "The barriers are unchecked, as we found no measured one for a metal's passage through a known opening. Against related measurements, mostly on supported sheets or bulk crystals, r²SCAN+rVV10 missed two of our marks. Taking a top under the free atom's energy plus 0.3 eV as passable, it gave 4 of 5 reported outcomes (3 of them inferred with DFT's help), but not the only one that was blocked, Au at bilayer silica. For K on graphene it gave a binding 46% (0.46 eV) stronger, and a height just over 7% lower, than those on graphite, against marks of 25% and 7%. It met our marks on 6 bond lengths in graphene's holes (1.2% off on average; 4 are EXAFS fits of N-doped carbon powders) and on adatoms' sites and magnetism (5 of 6 right, but not Co's site).", "known_errors": "The search can miss a lower path or minimum. A second one, with other random starts and twice the effort, moved 5 of 58 random cases' barriers by over 0.1 eV: one down by 0.4 eV (53%), and four up by 8 to 14%. Another learned potential led DFT to a barrier over 0.1 eV lower in 2 of 27 (by 4 to 5%), and to such a deeper minimum in 1 of 28 (by 7% of its binding). Cells about twice as large moved 10 barriers by 0.05 eV on average (1.5% of their mean, but 45% of the smallest), and their binding energies by up to 7%, though the cases that depend most on the k-mesh weren't among them. In 4 cases VASP, on the same structures, differed by up to 0.02 eV in the barrier (at most 8%) and up to 0.13 eV in the binding energy (29% of that one).", "definitions": "A minimum counts if the guest has pulled none of the sheet's atoms from its place, or else only where no other was found. A landing is the lowest such one that an atom dropped from that side relaxed into, which can lie within the sheet, or at which the proposed paths stopped at over 0.5 Å from the middle on that side, if the way from there has the same top. A barrier is the path's top over that landing, so it leaves out the energy to get away again afterwards. The binding energy is the free atom's and the empty sheet's, less that of the deepest minimum that counts, which needn't lie on the path. A height is over the sheet's middle plane, as that lies about the atom. The solid metal is fcc Ir.", "empty_sheet": {"cell": "C72", "unstrained_lattice_constant_A": 2.455, "faces_are_alike": true, "widest_straight_channel_radius_to_the_nuclei_A": 1.47, "buckling_A": 0.0, "cell_moment_muB": {"r²SCAN+rVV10": 0.0, "HSE06+rVV10": 0.0, "rev-vdW-DF2": 0.0, "RPBE": 0.0}, "work_function_of_the_upper_face_eV": 4.6}, "free_atom_moment_muB": {"r²SCAN+rVV10": 3.0, "HSE06+rVV10": 3.0, "rev-vdW-DF2": 3.0, "RPBE": 3.0}, "energies": {"barrier_from_above_eV": {"r²SCAN+rVV10": 4.76, "HSE06+rVV10": 4.85, "rev-vdW-DF2": 4.97, "RPBE": 5.53}, "binding_energy_eV": {"r²SCAN+rVV10": 1.56, "HSE06+rVV10": 1.55, "rev-vdW-DF2": 1.83, "RPBE": 0.95}, "top_over_the_free_atom_eV": {"r²SCAN+rVV10": 3.2, "HSE06+rVV10": 3.31, "rev-vdW-DF2": 3.14, "RPBE": 4.57}, "deepest_minimum_over_the_solid_metal_eV": {"r²SCAN+rVV10": 6.03}, "top_over_the_solid_metal_eV": {"r²SCAN+rVV10": 10.79}}, "agreement": {"barrier_from_above": "The 4 functionals span 0.77 eV (16% of r²SCAN+rVV10's value), and agree on the sign.", "binding_energy": "The 4 functionals span 0.88 eV (56% of r²SCAN+rVV10's value), and agree on the sign.", "top_over_the_free_atom": "The 4 functionals span 1.43 eV (45% of r²SCAN+rVV10's value), and agree on the sign."}, "rates": {"about": "log₁₀ of the passages a second of an atom at the upper landing, by Arrhenius's law with an assumed, and not calculated, attempt frequency of 10¹³ per second. It leaves out getting away on the far side, and the atom's leaving by easier ways.", "at_100_C": {"r²SCAN+rVV10": -51.3, "HSE06+rVV10": -52.5, "rev-vdW-DF2": -54.1, "RPBE": -61.7, "spread_in_decades": 10.4}, "at_400_C": {"r²SCAN+rVV10": -22.6, "HSE06+rVV10": -23.3, "rev-vdW-DF2": -24.2, "RPBE": -28.4, "spread_in_decades": 5.8}}, "landing_from_above": {"height_A": 1.97, "nearest_neighbours_A": {"C": [2.05, 2.05]}, "guest_hirshfeld_moment_muB": 1.02, "guest_bader_charge_e": 0.15, "largest_move_of_a_sheet_atom_A": 0.13, "cell_moment_muB": {"r²SCAN+rVV10": 1.0, "HSE06+rVV10": 1.0, "rev-vdW-DF2": 1.0, "RPBE": 1.0}, "work_function_of_the_upper_face_eV": 4.38}, "top_of_the_path": {"height_A": -0.0, "nearest_neighbours_A": {"C": [1.95, 1.95, 1.96, 1.96, 1.97, 1.97]}, "guest_hirshfeld_moment_muB": 0.41, "guest_bader_charge_e": 0.72, "sheet_bonds_opened": ["C–C from 1.47 to 2.51 Å", "C–C from 1.47 to 2.52 Å", "C–C from 1.47 to 2.72 Å"], "largest_move_of_a_sheet_atom_A": 0.83, "cell_moment_muB": {"r²SCAN+rVV10": 1.0, "HSE06+rVV10": 1.0, "rev-vdW-DF2": 1.0, "RPBE": 1.0}, "work_function_of_the_upper_face_eV": 4.73, "energy_of_bending_the_sheet_alone_eV": 12.6}, "path": {"about": "From above to below, in r²SCAN+rVV10, without the finer mesh. Energies count from the landing from above, and the images' include the smearing's entropy.", "steps": [{"minimum_eV": 0.0, "height_A": 1.97, "nearest_neighbours_A": {"C": [2.05, 2.05]}}, {"hop": "climbed", "top_eV": 3.78, "images_height_A": [1.97, 1.84, 1.68, 1.33, 1.07, 0.97], "images_eV": [0.0, 0.13, 1.49, 3.78, 3.44, 3.31], "images_cell_moment_muB": [1.0, 1.0, 1.0, 1.0, 1.0, 1.0]}, {"minimum_eV": 3.31, "height_A": 0.97, "nearest_neighbours_A": {"C": [1.92, 1.92, 1.95, 1.95, 2.33, 2.33]}}, {"hop": "climbed", "top_eV": 4.77, "images_height_A": [0.97, 0.45, 0.52, -0.0, -0.46, -0.97], "images_eV": [3.31, 4.59, 4.59, 4.77, 4.57, 3.31], "images_cell_moment_muB": [1.0, 1.0, 1.0, 1.0, 1.0, 1.0]}, {"minimum_eV": 3.31, "height_A": -0.97, "nearest_neighbours_A": {"C": [1.92, 1.92, 1.95, 1.95, 2.33, 2.33]}}, {"hop": "a copy of another by symmetry", "top_eV": 3.78, "images_height_A": [-0.97, -1.07, -1.33, -1.68, -1.84, -1.97], "images_eV": [3.31, 3.44, 3.78, 1.49, 0.13, 0.0], "images_cell_moment_muB": [1.0, 1.0, 1.0, 1.0, 1.0, 1.0]}, {"minimum_eV": 0.0, "height_A": -1.97, "nearest_neighbours_A": {"C": [2.05, 2.05]}}], "higher_paths_tops_eV": [5.77]}, "structures": {"about": "Cartesian positions in Å, from r²SCAN+rVV10, of the guest and of 24 of the sheet's atoms about its way.", "cell": [[15.318, 0.0, 0.0], [-7.659, 13.265, 0.0], [0.0, 0.0, 14.0]], "empty": ["C 0.00 1.47 0.00", "C 1.28 0.74 0.00", "C -1.28 3.68 0.00", "C 0.00 2.95 0.00", "C 2.55 -2.95 0.00", "C 1.28 -0.74 0.00", "C 2.55 -1.47 0.00", "C 2.55 1.47 0.00", "C 3.83 0.74 0.00", "C 1.28 3.68 0.00", "C 2.55 2.95 0.00", "C 3.83 -0.74 0.00", "C -3.83 0.74 0.00", "C -2.55 -2.95 0.00", "C -1.28 -3.68 0.00", "C -3.83 -0.74 0.00", "C -2.55 -1.47 0.00", "C -2.55 1.47 0.00", "C -1.28 0.74 0.00", "C -2.55 2.95 0.00", "C 0.00 -2.95 0.00", "C 1.28 -3.68 0.00", "C -1.28 -0.74 0.00", "C 0.00 -1.47 0.00"], "landing_from_above": ["Ir -1.27 0.00 2.03", "C 0.03 1.50 0.04", "C 1.29 0.75 0.00", "C -1.28 3.69 0.01", "C 0.01 2.96 0.01", "C 2.56 -2.95 -0.01", "C 1.29 -0.75 0.00", "C 2.56 -1.48 -0.01", "C 2.56 1.48 -0.01", "C 3.84 0.74 -0.02", "C 1.28 3.69 0.00", "C 2.56 2.95 -0.01", "C 3.84 -0.74 -0.02", "C -3.84 0.75 0.00", "C -2.56 -2.96 0.01", "C -1.28 -3.69 0.01", "C -3.84 -0.75 0.00", "C -2.58 -1.50 0.03", "C -2.58 1.50 0.03", "C -1.28 0.76 0.13", "C -2.56 2.96 0.01", "C 0.01 -2.96 0.01", "C 1.28 -3.69 0.00", "C -1.28 -0.76 0.13", "C 0.03 -1.50 0.04"], "top_of_the_path": ["Ir -0.04 -0.08 0.00", "C 0.32 1.85 -0.07", "C 1.45 1.20 0.07", "C -1.29 3.76 0.07", "C 0.05 3.18 0.00", "C 2.65 -3.09 -0.21", "C 1.44 -1.21 -0.65", "C 2.71 -1.64 -0.33", "C 2.73 1.63 0.00", "C 3.90 0.76 -0.07", "C 1.36 3.85 0.01", "C 2.65 3.10 -0.01", "C 3.88 -0.76 -0.14", "C -4.00 0.75 0.21", "C -2.60 -2.99 0.06", "C -1.29 -3.75 -0.06", "C -4.00 -0.76 0.20", "C -2.78 -1.55 0.31", "C -2.77 1.53 0.33", "C -1.76 0.64 0.64", "C -2.60 2.98 0.14", "C 0.05 -3.18 -0.32", "C 1.35 -3.84 -0.20", "C -1.77 -0.69 0.66", "C 0.29 -1.88 -0.67"]}, "run_times": ["relaxation with r²SCAN+rVV10 in our DFT code (2 atoms): 4 s on 8 vCPUs (AMD EPYC).", "starting structures, relaxed by the learned potential PET-MAD-S 1.6 (72 atoms): 54 s on 4 vCPUs (AMD EPYC).", "r²SCAN+rVV10 relaxations in our DFT code, with searches for lower electronic states, 12 runs (72 to 73 atoms): 68 to 895 s each on 16 vCPUs (AMD EPYC, Intel Xeon).", "a search for resting places and paths, by the learned potential PET-MAD-S 1.6 (73 atoms): 1,073 s on 8 vCPUs (Intel Xeon).", "r²SCAN+rVV10 climbing elastic band in our DFT code, with a search for lower electronic states at its top, 4 runs (73 atoms): 835 to 1,371 s each on 16 vCPUs (AMD EPYC, Intel Xeon).", "single points in our DFT code, with searches for lower electronic states, by r²SCAN+rVV10, rev-vdW-DF2, RPBE, 4 runs (1 to 73 atoms): 139 to 770 s each on 16 vCPUs (AMD EPYC).", "HSE06+rVV10 single point in our DFT code, started from r²SCAN+rVV10's, with searches for lower electronic states, 4 runs (1 to 73 atoms): 26 to 37 s each on one H200.", "single points in our DFT code, with searches for lower electronic states, by r²SCAN+rVV10 (72 atoms): 257 s on 16 vCPUs (AMD EPYC).", "r²SCAN+rVV10 relaxation of the solid metal in our DFT code (1 atoms): 9 s on 8 vCPUs (AMD EPYC)."]}